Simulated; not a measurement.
{"formula": "Cs2RbAu3Bi2", "space_group": "R-3m", "property": "band gap", "method": {"name": "HSE06, without phonons or spin–orbit coupling, but for the values that name the coupling", "program": "dft", "known_error": "In our tests on 56 compounds of Tl, Pb or Bi, HSE06 without spin–orbit coupling missed the measured gap by 0.5 eV on average, and was usually too wide."}, "notes": ["HSE06's band edges were sought on its k-mesh, at points where the ground state's bands lie at or near their edges, and where its own levels pointed to a narrower gap. So a place that symmetry doesn't fix is usually taken from those bands, and is only rough.", "The change that spin–orbit coupling makes to the gap is from HSE06 made self-consistent with it.", "In our tests on 16 gaps under 4 eV, HSE06 with the coupling was 0.2 eV narrower than measured on average, and it can be 1 eV narrower in an ionic crystal.", "Coordinates of k are in the reciprocal axes of the conventional cell."], "values": {"band_gap_eV": 1.52, "gap_type": "indirect", "valence_top_at": "near k = (0.19, 0.4, 1)", "conduction_bottom_at": "zone-boundary point k = (0, 0, 1.5)", "least_direct_gap_eV": 1.85, "least_direct_gap_at": "zone-boundary point k = (0, 0.5, 1)", "band_gap_with_spin_orbit_eV": 1.31, "least_direct_gap_with_spin_orbit_eV": 1.8}, "structure": {"cell": {"a": 6.666, "c": 22.511}, "sites": [["Cs", "6c", 0, 0, 0.4196], ["Rb", "3a", 0, 0, 0], ["Au", "9d", 0.5, 0, 0.5], ["Bi", "6c", 0, 0, 0.2537]], "relaxed_in": "r²SCAN+rVV10", "starting_structure": "a calculated one from the Open Quantum Materials Database"}, "ground_state": {"method": "r²SCAN+rVV10", "program": "dft", "energy_above_hull_meV_per_atom": 31, "band_gap_eV": 1.27, "band_gap_with_spin_orbit_eV": 1.07, "magnetic_order": "none"}, "run_times": {"this_property": ["HSE06 single point with band energies, 2 runs (8 atoms): 28 s (4×4×4 k-mesh, bands at 1 k-point) and 28 s (16 k-points, bands at 3 k-points) on 16 vCPUs (Intel Xeon).", "HSE06+SOC single point with band energies (8 atoms, 16 k-points, bands at 3 k-points): 2.7 min on 16 vCPUs (Intel Xeon).", "Together these used 58 vCPU-minutes."]}}